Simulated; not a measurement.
{"formula": "NaCrVO5", "space_group": "C2/c", "property": "magnetic ground state among collinear orders", "method": {"name": "r²SCAN+U (U = 1 eV on Cr and 1 eV on V)", "program": "dft", "known_error": "On oxides and halides with a U in our tests, it told rightly whether a magnet has a net moment or is an antiferromagnet in 158 of 184, missed measured ordered moments by 0.3 μB on average, and gave an order to 10 of 11 that really have none. Its competing phases and elements may have used any of our builds. Put on one zero, their energies agreed within 0.13 meV per atom in nine of ten, but about one magnetic run in fifty ended in another state."}, "notes": ["The moments are spins alone, and a site's is that within a sphere whose radius is about 0.4 of its atom's shortest bond.", "A label such as O1 counts that element's sites, in the structure's order."], "caution": "Some of these results are doubtful; see the notes after them.", "values": {"magnetic_order": "antiferromagnetic", "kind_of_order_is_decided_in_this_method": true, "net_moment_μB_per_formula_unit": 0.0, "site_moments_μB": {"Cr": [1.76, -1.76], "O1": [0.27, -0.27]}, "list_of_orders": [{"order": "the ground state's order (spins opposed in none of the Cr–Cr pairs at 3.48 Å and half at 5.53 Å)", "energy_meV_per_magnetic_atom": -3.9}, {"order": "spins opposed in none of the Cr–Cr pairs at 3.48 Å and all at 5.53 Å", "energy_meV_per_magnetic_atom": -2.2}, {"order": "parallel spins", "energy_meV_per_magnetic_atom": 0}, {"order": "spins opposed in half of the Cr–Cr pairs at 3.48 Å and all at 5.53 Å", "energy_meV_per_magnetic_atom": 78}, {"order": "spins opposed in all of the Cr–Cr pairs at 3.48 Å and all at 5.53 Å", "energy_meV_per_magnetic_atom": 210}]}, "structure": {"cell": {"a": 6.715, "b": 8.782, "c": 6.964, "beta": 113.37}, "sites": [["Na", "4e", 0, 0.3228, 0.25], ["Cr", "4a", 0, 0, 0], ["V", "4e", 0, 0.6794, 0.25], ["O", "4e", 0, 0.0513, 0.25], ["O", "8f", 0.0969, 0.2075, 0.6058], ["O", "8f", 0.198, 0.4382, 0.9115]], "relaxed_in": "r²SCAN+U (U = 1 eV on Cr and 1 eV on V)", "starting_structure": "a calculated one from the Alexandria database"}, "ground_state": {"method": "r²SCAN+U", "program": "dft", "energy_above_hull_meV_per_atom": 36}, "notes_on_the_results": {"notes": ["By their coarse meshes of k-points, the list's energies can be several meV off.", "Spins are parallel out to 3.48 Å, and opposed in half of the Cr–Cr pairs at 5.53 Å and in half at 5.78 Å. The spins form alternating (110) layers, 5.0 Å apart. The pairs that O bridges at over 140° are Cr–O–Cr at 3.48 Å (151°), all parallel.", "This is the lowest state found from 15 collinear starts. The list's distances and energies, per Cr, are from rougher runs with fewer k-points, on the structure relaxed from parallel spins. With the full k-points, and relaxed only where that promised a gain, this state lies 3.7 meV per Cr below parallel spins. Relaxing this order promised next to no gain, so its structure is the one to which the parallel start relaxed. The list leaves out further states, from +80 up.", "The electrons with a U may settle in several states, and this is the lowest that a search found in this cell.", "In our tests on oxides of tetravalent or pentavalent Cr, so narrow a gap in r²SCAN with a U was typically a quarter of HSE06's. So it may be several times too narrow, though the only one that we could set against measurement was too wide."]}}